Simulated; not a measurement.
{"formula": "Sr3FeRuO7", "space_group": "I4mm", "property": "relaxed structure and formation energy", "method": {"name": "r²SCAN+U (U = 2.5 eV on Fe)", "program": "dft", "known_error": "On oxides and halides with a U in our tests, it missed measured formation enthalpies by 0.03 eV per atom and volumes by 1% on average. Its competing phases and elements may have used any of our builds. Put on one zero, their energies agreed within 0.13 meV per atom in nine of ten, but about one magnetic run in fifty ended in another state."}, "notes": ["A learned potential took the relaxation's first steps, and DFT finished it. No distortion of lower symmetry was looked for, except any that an order of spins or orbitals brings, so the crystal may be unstable against one.", "The hull is built from a list of measured and predicted phases of these elements, in the same method. Most of those were relaxed by a learned potential and then loosely by DFT, which in a few left the potential's cell as it was.", "The energies of the metals with a U, and of O₂, F₂ and Cl₂, each have a shift that is fitted to measured formation enthalpies.", "The states at the Fermi level are averaged over about 0.1 eV.", "A label such as Sr1 counts that element's sites, in the structure's order.", "The formation energy is relative to fcc Sr (ferromagnetic in r²SCAN, unlike the real metal; the moments lower that metal by about 8 meV per Sr atom), Fe's fitted energy, hcp Ru and O₂'s fitted energy.", "Our list of phases has no other structure of this formula, so none was compared.", "A non-collinear magnetic order, of which none was calculated, may be lower.", "The calculation leaves out spin–orbit coupling, which is strong on Ru, and can change or remove the moments, and with them the order and any gap.", "r²SCAN+U can choose the wrong magnetic order, or give one to a crystal that really has none."], "caution": "Some of these results are doubtful; see the notes after them.", "structure": {"cell": {"a": 3.881, "c": 20.977}, "sites": [["Sr", "2a", 0, 0, 0], ["Sr", "2a", 0, 0, 0.1695], ["Sr", "2a", 0, 0, 0.3705], ["Fe", "2a", 0, 0, 0.5772], ["Ru", "2a", 0, 0, 0.7805], ["O", "2a", 0, 0, 0.4837], ["O", "2a", 0, 0, 0.6911], ["O", "2a", 0, 0, 0.8766], ["O", "4b", 0, 0.5, 0.0883], ["O", "4b", 0, 0.5, 0.2835]], "relaxed_in": "r²SCAN+U (U = 2.5 eV on Fe)", "before_relaxation": {"source": "a calculated one from the Materials Project", "space_group": "I4mm", "cell": {"a": 3.896, "c": 21.205}, "sites": [["Sr", "2a", 0, 0, 0], ["Sr", "2a", 0, 0, 0.1719], ["Sr", "2a", 0, 0, 0.3719], ["Fe", "2a", 0, 0, 0.5806], ["Ru", "2a", 0, 0, 0.7799], ["O", "2a", 0, 0, 0.486], ["O", "2a", 0, 0, 0.687], ["O", "2a", 0, 0, 0.8782], ["O", "4b", 0, 0.5, 0.0883], ["O", "4b", 0, 0.5, 0.2817]]}}, "values": {"formation_energy_eV_per_atom": -2.396, "energy_above_hull_meV_per_atom": 40, "band_gap_eV": 0.0, "states_at_fermi_level_per_eV_per_atom": 0.09, "unenhanced_sommerfeld_coefficient_mJ_per_K2_per_mol_of_atoms": 0.2, "density_g_per_cm3": 5.59, "volume_Å3_per_atom": 13.17, "magnetic_order": "antiferromagnetic", "kind_of_order_is_decided_in_this_method": true, "net_moment_μB_per_formula_unit": 0.0, "dimensions_of_bonding": 3, "is_polar": true, "nearest_neighbours_Å": {"Ru–O": 1.88, "Fe–O": 1.95, "Sr–O": 2.38}, "neighbours": {"Sr1": "9 O (1 at 2.59, 4 at 2.68 and 4 at 2.77 Å)", "Sr2": "12 O (4 at 2.58, 4 at 2.78 and 4 at 3.08 Å) [SrO₁₂ cuboctahedron]", "Sr3": "9 O (1 at 2.38, 4 at 2.66 and 4 at 2.75 Å)", "Fe": "6 O (4 at 1.95, 1 at 1.96 and 1 at 2.39 Å) [FeO₆ octahedron, uneven bonds, angles 83 to 97°]", "Ru": "6 O (1 at 1.88, 4 at 1.94 and 1 at 2.02 Å) [RuO₆ octahedron]", "O1": "1 Fe at 1.96 Å and 5 Sr (1 at 2.38 and 4 at 2.77 Å)", "O2": "1 Ru at 1.88 Å, 1 Fe at 2.39 Å (Ru–O–Fe 180°) and 4 Sr at 2.78 Å", "O3": "1 Ru at 2.02 Å and 5 Sr (1 at 2.59 and 4 at 2.75 Å)", "O4": "2 Fe at 1.95 Å (166° apart) and 4 Sr (2 at 2.58 and 2 at 2.68 Å)", "O5": "2 Ru at 1.94 Å (176° apart) and 4 Sr (2 at 2.66 and 2 at 3.08 Å)"}, "shortest_distances_of_other_pairs_Å": {"Sr–Fe": 3.19, "Sr–Ru": 3.33, "Sr–Sr": 3.56, "Fe–Fe": 3.88, "Ru–Ru": 3.88}, "lowest_mixture_of_other_formulas": [{"formula": "Sr4FeRuO8", "space_group": "Cmmm", "share_of_atoms": 0.583, "formation_energy_eV_per_atom": -2.541, "structure_is_from": "the Materials Project"}, {"formula": "Sr2FeRuO6", "space_group": "I4/m", "share_of_atoms": 0.417, "formation_energy_eV_per_atom": -2.29, "structure_is_from": "our own calculations"}], "energy_above_that_mixture_meV_per_atom": 40}, "notes_on_the_results": {"notes": ["Through its 9 O, Sr1 shares faces with 5 Sr and 4 Fe, edges with 4 Sr, and corners with 8 Sr and 1 Ru. Through its 12 O, Sr2 shares faces with 6 Sr, 4 Fe and 4 Ru, and corners with 12 Sr. Through its 9 O, Sr3 shares faces with 5 Sr and 4 Ru, edges with 4 Sr, and corners with 8 Sr and 1 Fe. Through its 6 O, Fe shares faces with 8 Sr, and corners with 1 Sr, 4 Fe (Fe–O–Fe 166°) and 1 Ru. Through its 6 O, Ru shares faces with 8 Sr, and corners with 1 Sr, 1 Fe and 4 Ru (Ru–O–Ru 176°).", "Against the structure on which the magnetic orders were first compared, the lowest one's relaxation strains the crystal by up to 1.3% and shifts atoms by up to 0.11 Å.", "Occupations of the d shells' natural orbitals, out of 1 for each spin, with U = 2.5 eV on Fe: Fe, majority 1.00 × 3, 0.98, 0.97 and minority 0.30, 0.24, 0.13 × 2, 0.11.", "The electrons with a U may settle in several states, and this is the lowest that a search found in this cell.", "It has no gap, as the valence and conduction bands overlap, by at least 0.27 eV.", "The crystal comes out as a metal with its U, which suits insulators: a U favours moments, and an order of charges or orbitals that would open a gap can be missed."]}, "run_times": {"relaxation_and_ground_state": ["r²SCAN+U single point, 11 runs (spin-polarised): from 15 s (12 atoms, 72 k-points) to 36 s (24 atoms, 64 k-points, light settings) on 4 vCPUs (AMD EPYC), summing to 4.2 min.", "r²SCAN+U single point, 7 runs (spin-polarised): from 11 s (24 atoms, 64 k-points, light settings) to 41 s (48 atoms, 72 k-points, light settings) on 16 vCPUs (AMD EPYC), summing to 2.6 min.", "r²SCAN+U search for the lowest filling of the orbitals, 2 runs (spin-polarised, light settings): 18 s (24 atoms, 15 k-points) and 21 s (12 atoms, 25 k-points) on 4 vCPUs (AMD EPYC).", "r²SCAN+U relaxation, 3 runs (spin-polarised): from 26 s (12 atoms, 256 k-points, 8 steps) to 85 s (24 atoms, 128 k-points, 9 steps) on 16 vCPUs (AMD EPYC), summing to 2.9 min.", "r²SCAN+U single point (12 atoms, 128 k-points, light settings): 20 s on 4 vCPUs (AMD EPYC).", "r²SCAN+U single point with band energies, 2 runs (24 atoms, 270 k-points, spin-polarised): 41 s (bands at 22 k-points) and 1.8 min (bands at 147 k-points) on 16 vCPUs (AMD EPYC).", "Together these used 2.5 vCPU-hours."]}}